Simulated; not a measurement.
{"formula": "C14H2F10N2", "space_group": "P2_1/c", "property": "refractive index and optical absorption", "method": {"name": "r²SCAN+rVV10 by independent particles, moved to HSE06's gap, without excitons, local fields, phonons or spin–orbit coupling", "program": "dft", "known_error": "In our tests on three crystals of molecules or rare-gas atoms the refractive index was 6 to 9% too high, partly because their relaxed cells are denser than the measured ones."}, "notes": ["Local fields, which are strong in a molecule or a molecular ion, would lower the index most along its bonds, and can halve the birefringence.", "The onsets rest on HSE06's gap, which is too narrow in such crystals, and leave out excitons, which lower a real edge and so take back much of that error, or reverse it. In our two tests, that gap lay 0.3 and 0.4 eV above the measured edge of absorption.", "The remaining notes are on the crystal's structure and ground state.", "In a crystal of molecules, the gap in r²SCAN+rVV10 was typically 35 to 45% narrower than by G₀W₀ in our tests."], "structure": {"cell": {"a": 6.651, "b": 7.638, "c": 12.877, "beta": 104.46}, "sites": [["C", "4e", 0.0072, 0.085, 0.1765], ["C", "4e", 0.0483, 0.2326, 0.5336], ["C", "4e", 0.0812, 0.6586, 0.4243], ["C", "4e", 0.2112, 0.1163, 0.2306], ["C", "4e", 0.2524, 0.1988, 0.5866], ["C", "4e", 0.2905, 0.6265, 0.4871], ["C", "4e", 0.335, 0.2237, 0.1854], ["H", "4e", 0.3485, 0.7069, 0.5583], ["N", "4e", 0.4047, 0.5042, 0.4629], ["F", "4e", 0.0239, 0.661, 0.0633], ["F", "4e", 0.1041, 0.0152, 0.7745], ["F", "4e", 0.2878, 0.0484, 0.3271], ["F", "4e", 0.3688, 0.0953, 0.5429], ["F", "4e", 0.4696, 0.7467, 0.7619]], "relaxed_in": "r²SCAN+rVV10", "starting_structure": "a measured one from the Crystallography Open Database"}, "values": {"refractive_index_at_long_wavelengths": 1.84, "electronic_permittivity": 3.4, "refractive_index_at_589_nm": 1.98, "refractive_index_at_589_nm_by_polarisation": {"at 8° from c": 1.72, "along b": 1.75, "nearly perpendicular to the bc plane": 2.4}, "birefringence_at_long_wavelengths": 0.483, "birefringence_at_589_nm": 0.684, "abbe_number": 6.6, "onset_of_direct_absorption_at_1_per_μm_eV": 3.34, "onset_above_band_gap_eV": 0.05, "onset_of_direct_absorption_at_10_per_μm_eV": 3.38, "direct_absorption_at_589_nm_per_μm": 0, "efficiency_of_an_ideal_solar_cell_0.5_μm_thick_by_direct_absorption_percent": 2.0}, "ground_state": {"method": "r²SCAN+rVV10", "program": "dft", "energy_above_hull_meV_per_atom": 380, "magnetic_order": "none"}, "notes_on_the_results": {"notes": ["Every transition is moved up by 0.78 eV, which makes the least direct gap 3.34 eV, as in HSE06. The band gap in HSE06 is 3.29 eV, and without phonons nothing is absorbed between the two.", "The transition across r²SCAN+rVV10's least direct gap, at Γ, is weak: its Kane energy 2|p|²/m is 0.87 eV, as a mean over polarisations. Several states lie at each end, and the Kane energy is summed over those at one end. The first transition at that point whose mean Kane energy is 1 eV or more lies 0.09 eV higher. But absorption is strong just above that gap, so the transition across the least direct gap doesn't describe the edge.", "Some polarisation reaches 1 per μm at 3.34 eV, and at 3.48 eV all of them do, a spread of 0.14 eV. The first polarisation lies perpendicular to the bc plane and the last along c, 89° apart.", "Up to 10 eV, the mean ε₂, smoothed by 0.1 eV, has peaks of 12 at 3.5 eV, 3.8 at 6.1 eV, 2.1 at 6.7 eV and 0.70 at 9.4 eV.", "The remaining notes are on the crystal's structure and ground state.", "Its volume ends 6% smaller than in the measured structure from which it began. The calculation leaves out thermal and zero-point expansion."]}, "run_times": {"this_property": ["HSE06 single point with band energies (56 atoms, 16 k-points, bands at 5 k-points): 29 s on 32 vCPUs (Intel Xeon).", "r²SCAN+rVV10 single point with independent-particle optics (56 atoms, 30 k-points, 284 bands, k·p interpolation between the k-points): 60 s on 16 vCPUs (Intel Xeon).", "r²SCAN+rVV10 single point with independent-particle optics (56 atoms, 30 k-points, 1 k-point for the optics, 82 empty bands): 57 s on 16 vCPUs (Intel Xeon).", "Together these used 47 vCPU-minutes."]}}